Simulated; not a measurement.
{"formula": "SrMgZn17", "space_group": "R3m", "property": "optical response and colour of a metal", "method": {"name": "r²SCAN", "program": "dft", "known_error": "In our tests on 21 metals, its reflectance near 633 nm missed the measured one by 4 percentage points in the median, but by 19 to 28 in copper, TiN and AuAl₂, and in an earlier test by 38 in VN."}, "notes": ["The spectrum is that of independent particles, without local fields or spin–orbit coupling. The free electrons' damping isn't calculated, but taken as 0.1 eV. The transitions between bands are smeared by 0.1 eV, and their lifetimes, which would smooth peaks and dips, are left out.", "A reflectance is a flat surface's at normal incidence, and the colour is that of its mirror reflection in daylight. They and ε are means over polarisations. The film is free-standing and has that mean ε, and the sunlight is AM1.5G. The sphere is far smaller than the wavelength, and a value for a range is a mean over photon energy. The dip is the lowest clear local minimum from 390 to 750 nm, and its place is only rough.", "The lowest plasmon is taken as the first energy at which ε₁ rises through zero with an ε₂ under 2, or under 5 if that zero is sharp. The strongest peak of energy loss can lie far higher. Over 8 eV ε₁ often grazes zero, so the plasmon can be many eV wide, and another zero could have counted. Its energy hasn't been tested against measurement."], "structure": {"cell": {"a": 8.951, "c": 13.021}, "sites": [["Sr", "3a", 0, 0, 0.0001], ["Mg", "3a", 0, 0, 0.3082], ["Zn", "3a", 0, 0, 0.5523], ["Zn", "3a", 0, 0, 0.7543], ["Zn", "9b", 0.1675, 0.8325, 0.1455], ["Zn", "9b", 0.1706, 0.8294, 0.4961], ["Zn", "9b", 0.172, 0.828, 0.8392], ["Zn", "18c", 0.0385, 0.3665, 0.3266]], "relaxed_in": "r²SCAN", "starting_structure": "a calculated one from the Alexandria database"}, "values": {"unscreened_plasma_energy_of_free_electrons_eV": 4.94, "least_unscreened_plasma_energy_over_polarisations_eV": 4.8, "polarisation_of_plasmon_and_onset": "none, as they are those of the mean ε", "lowest_plasmon_eV": 11.87, "interband_onset_eV": null, "reflectance_percent": {"450 nm": 78, "550 nm": 76, "633 nm": 74, "650 nm": 74}, "permittivity_at_633_nm": {"ε1": -22, "ε2": 35}, "dip_in_reflectance": {"wavelength_nm": 740, "reflectance_percent": 73}, "interband_ε2": {"0.5 eV": 191, "0.75 eV": 99, "1 eV": 55, "1.25 eV": 43, "1.5 eV": 41, "2 eV": 33, "3 eV": 11, "5 eV": 2.8}, "plasmonic_quality_−ε1/ε2_at_633_nm": 0.63, "colour_CIELAB": {"L*": 90, "a*": -1, "b*": -1, "C*": 1}, "sunlight_absorbed_by_an_opaque_piece_percent": 23, "daylight_through_a_10_nm_film_percent": 11, "width_of_hyperbolic_range_eV": 0.0, "absorption_of_a_small_sphere_in_water_um2_per_um3": {"400 to 700 nm": 7.7, "700 to 1350 nm": 2.6}, "mean_interband_ε2_from_800_to_2500_nm": 74}, "ground_state": {"method": "r²SCAN", "program": "dft", "energy_above_hull_meV_per_atom": 86, "magnetic_order": "none"}, "notes_on_the_results": {"notes": ["The free electrons' plasma energy is 4.94 eV (5.0 across c and 4.8 along c). With the transitions between bands, the lowest plasmon lies at 11.87 eV, where the mean ε₁ rises through zero and ε₂, with the free electrons' part, is 0.71.", "The mean ε₂ of the transitions between bands is already over 1 at 0.3 eV, the lowest energy that is looked at, so no onset is given. A clear window, in which it stays under 1 just above the plasmon, is looked for only where the plasmon lies under 5 eV.", "The absorption of a small sphere of it in water has no strong, clear peak between 0.5 and 5 eV, but rises to 103 μm² per μm³ by 5 eV. The sphere's plasmon needs ε₁ near −3.5 and a small ε₂."]}, "run_times": {"this_property": ["r²SCAN single point with independent-particle optics (19 atoms, 200 k-points, 209 bands, k·p interpolation between the k-points): 5.8 min on 4 vCPUs (Intel Xeon)."]}}